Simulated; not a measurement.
{"formula": "MnZrTe4", "space_group": "P2/m", "property": "electric field gradients and quadrupole couplings", "method": {"name": "r²SCAN+rVV10", "program": "dft", "known_error": "In our tests on 74 crystals, none a known magnet or with a U, 83 quadrupole couplings lay typically 10% from the measured ones, but small ones can be far off, and in four salts with nearly degenerate d orbitals Fe's Mössbauer splittings were mostly 1.6 to 3 times too large."}, "notes": ["The gradients are for atoms at rest. Vzz is the tensor's principal value of largest size. A coupling is the size of eQVzz/h, for the isotope's tabulated quadrupole moment Q (Stone, IAEA, INDC(NDS)-0833, 2021). A site's number counts its element's sites in the structure's order.", "Spin–orbit coupling is left out, which can move the gradients at and beside Te. In our tests it moved some heavy elements' by next to nothing, and Bi's in Bi₂Se₃ by over half.", "The gradients are those of the magnetic state, whose order, uneven filling of the orbitals or slight distortion can give a site a gradient or an asymmetry that the structure's symmetry forbids. Where it makes a site's atoms differ, the largest is given. An NQR line leaves out the hyperfine field of that order, which would split it.", "The remaining notes are on the crystal's structure and ground state.", "r²SCAN+rVV10 can give a metal moments that are too large, or that the real one lacks, and can choose the wrong order."], "caution": "Some of these results are doubtful; see the notes after them.", "structure": {"cell": {"a": 6.513, "b": 3.956, "c": 6.749, "beta": 91.4}, "sites": [["Mn", "1a", 0, 0, 0], ["Zr", "1f", 0, 0.5, 0.5], ["Te", "2m", 0.2693, 0, 0.68], ["Te", "2n", 0.248, 0.5, 0.1547]], "relaxed_in": "r²SCAN+rVV10", "starting_structure": "a calculated one from the Alexandria database"}, "values": {"sites": {"Mn": {"Vzz_1e21_V_per_m2": 1.83, "asymmetry": 0.19, "Vzz_axis": "at 75° to its shortest bond (to Te)", "isotope": "55Mn", "quadrupole_coupling_size_MHz": 14.6, "highest_NQR_line_MHz": 4.35}, "Zr": {"Vzz_1e21_V_per_m2": -3.06, "asymmetry": 0.91, "isotope": "91Zr", "quadrupole_coupling_size_MHz": 13.0, "highest_NQR_line_MHz": 3.49}, "Te1": {"Vzz_1e21_V_per_m2": 24.7, "asymmetry": 0.01}, "Te2": {"Vzz_1e21_V_per_m2": -25.5, "asymmetry": 0.01}}}, "ground_state": {"method": "r²SCAN+rVV10", "program": "dft", "energy_above_hull_meV_per_atom": 70, "magnetic_order": "ferromagnetic"}, "notes_on_the_results": {"notes": ["By Löwdin's projections, Mn's d orbitals hold 5.50 electrons, and dxy + dx²−y² − (dxz + dyz)/2 − dz² is 0.00, with z along the axis of Vzz. These counts move charge from anions to cations, so they compare only between sites with like neighbours, and to about 0.03 electron. A positive imbalance makes Vzz more positive, but uneven p orbitals, which aren't counted, often outweigh it.", "At Zr, Te1 and Te2, a coarser mesh of k-points may change the gradient by up to a quarter, or by 0.04 × 10²¹ V/m² where it is small.", "Where the asymmetry is near 1, Vzz's sign and axis say little."]}, "run_times": {"this_property": ["r²SCAN+rVV10 single point with electric field gradients, 2 runs (6 atoms, spin-polarised): 50 s (1,078 k-points) and 77 s (2,268 k-points) on 16 vCPUs (AMD EPYC).", "r²SCAN+rVV10 single point (6 atoms, 512 k-points, spin-polarised): 23 s on 16 vCPUs (AMD EPYC).", "Together these used 40 vCPU-minutes."]}}